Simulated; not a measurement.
{"formula": "Fe(IO3)3", "space_group": "P6_3", "property": "orbital make-up of the electronic states", "method": {"name": "r²SCAN, with Löwdin's projections of the states", "program": "our DFT code", "known_error": "In our tests on 61 crystals, our DFT code and VASP agreed within 0.05 eV on a centre and 1 point on a share nine times in ten, but another choice of orbitals often changes a share by 10 to 60% of itself, and typically moves a centre by 0.1 eV, or by 0.3 for an early metal's d and 0.7 for a metal's p."}, "notes": ["Our DFT code projects the states on free atoms' orbitals, made orthogonal by Löwdin's method, and our own script averages over energy, so counts and shares are approximate.", "A shell's centre is the mean energy of the middle 80% of its filled states, over all its element's atoms, and its marks are the means around their 10% and 90% points. Its count includes its share of the bonds, so a formally empty shell has one too.", "What a shell has below the lowest energy that is counted, as in the 2s bands of N, O and F, is left out, so its count can be short.", "Energies are from the valence-band top, and states are counted down to −12 eV. A shell may have gaps between its marks, so its centre is a mean and needn't be a level. Weight in a distant band can pull a mark far out, and the centre too.", "The shares of the highest filled and the lowest empty state are means over any states that are degenerate with them. Those within 0.3 eV can differ, since a flatter band nearby can outweigh that state.", "The rest of the states lies in shells that aren't named, such as most elements' outer s, or in no orbital, as between the atoms. Most metals' empty p shells aren't projected on, so their neighbours' counts and shares take in part of that weight.", "These states are calculated without spin–orbit coupling, which would split I 5p.", "The remaining notes are on the crystal's structure and ground state.", "r²SCAN can choose the wrong magnetic order, or give one to a crystal that really has none."], "caution": "The crystal's structure or ground state is in some doubt; see the notes after the results.", "structure": {"cell": {"a": 9.277, "c": 5.251}, "sites": [["Fe", "2b", "1/3", "2/3", 0], ["I", "6c", 0.0216, 0.3363, 0.3621], ["O", "6c", 0.0503, 0.2229, 0.1112], ["O", "6c", 0.1273, 0.5466, 0.2169], ["O", "6c", 0.1885, 0.7115, 0.7705]], "relaxed_in": "r²SCAN", "starting_structure": "a calculated one from the Materials Project"}, "values": {"filled_shells": {"Fe 3d": {"electrons_per_atom": 5.7, "centre_eV": -4.1, "lower_mark_eV": -6.4, "upper_mark_eV": -0.9}, "I 5p": {"electrons_per_atom": 2.2, "centre_eV": -5.32, "lower_mark_eV": -7.5, "upper_mark_eV": -2.3}, "O 2p": {"electrons_per_atom": 4.9, "centre_eV": -2.7, "lower_mark_eV": -6.1, "upper_mark_eV": -0.9}}, "shares_within_0.3_eV_of_the_valence_band_top_percent": {"O 2p": 69, "Fe 3d": 23, "I 5p": 3, "the rest": 5}, "shares_within_0.3_eV_of_the_conduction_band_bottom_percent": {"Fe 3d": 85, "O 2p": 10, "I 5p": 4, "the rest": 2}, "shares_of_the_highest_filled_state_percent": {"O 2p": 70, "Fe 3d": 21, "I 5p": 3, "the rest": 5}, "shares_of_the_lowest_empty_state_percent": {"Fe 3d": 83, "O 2p": 8, "I 5p": 6, "the rest": 2}}, "ground_state": {"method": "r²SCAN", "program": "our DFT code", "energy_above_hull_meV_per_atom": 0, "magnetic_order": "antiferromagnetic"}, "notes_on_the_results": {"notes": ["The remaining notes are on the crystal's structure and ground state.", "Without a U, the gap in r²SCAN of a compound with moments on an open d shell can be several times too narrow."]}, "run_times": {"this_property": ["Our DFT code, r²SCAN single point with density of states (26 atoms, 45 k-points, 539-point k-mesh for the density of states, spin-polarised): 2.2 min on 16 vCPUs (AMD EPYC)."]}}